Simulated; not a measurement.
{"formula": "OsBr6Cl2", "space_group": "P2_1/c", "property": "band gap", "method": {"name": "HSE06, without phonons or spin–orbit coupling", "program": "dft", "known_error": "In our one test on a magnet of a 4d or 5d metal HSE06's gap was about 2 eV wider than the measured one, and in 44 magnetic insulators of 3d metals it missed by 0.7 eV on average."}, "notes": ["Whether the gap is direct is judged in the zone of the magnetic cell, which is twice as large as the crystal's primitive cell and folds its bands.", "Spin–orbit coupling, which is left out, may change this gap.", "The remaining notes are on the crystal's structure and ground state.", "The magnetic orders were compared without spin–orbit coupling, which is strong on Os, and can change which is lowest.", "r²SCAN+rVV10 can choose the wrong magnetic order, or give one to a crystal that really has none."], "caution": "The crystal's structure or ground state is in some doubt; see the notes after the results.", "structure": {"cell": {"a": 7.094, "b": 7.183, "c": 10.58, "beta": 107.14}, "sites": [["Os", "2a", 0, 0, 0], ["Br", "4e", 0.1884, 0.2002, 0.534], ["Br", "4e", 0.3029, 0.6869, 0.5094], ["Br", "4e", 0.4466, 0.1907, 0.7594], ["Cl", "4e", 0.0493, 0.533, 0.7208]], "relaxed_in": "r²SCAN+rVV10", "starting_structure": "a calculated one from the Alexandria database"}, "values": {"band_gap_eV": 1.28, "gap_type": "indirect", "least_direct_gap_eV": 1.35, "band_gap_with_spin_orbit_eV": null}, "ground_state": {"method": "r²SCAN+rVV10", "program": "dft", "energy_above_hull_meV_per_atom": 27, "band_gap_eV": 0.38, "band_gap_with_spin_orbit_eV": 0.28, "magnetic_order": "antiferromagnetic"}, "notes_on_the_results": {"notes": ["HSE06 with spin–orbit coupling isn't set up here for magnets. The change that the coupling makes in r²SCAN+rVV10 would leave a gap of 1.18 eV, but what it does to this partly filled shell there needn't hold in HSE06.", "The remaining notes are on the crystal's structure and ground state.", "The ground state's band edges weren't searched for again with spin–orbit coupling, so its gap with that may be too wide."]}, "run_times": {"this_property": ["HSE06 single point with band energies (36 atoms, 9 k-points, bands at 8 k-points, spin-polarised): 1.7 min on 32 vCPUs (Intel Xeon)."]}}